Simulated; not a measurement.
{"formula": "Pt3Cu2In", "space_group": "Cmmm", "property": "plasma frequency and Fermi velocity", "method": {"name": "r²SCAN", "program": "The DFT code and BoltzTraP2 26.3.1", "known_error": "In our tests on 28 metals, its plasma frequencies missed the measured ones by 13% in the median and were mostly too high, most of all in the magnets Fe and FeSn, at 1.7 and 2.6 times the measured."}, "notes": ["BoltzTraP2 interpolated the bands from 3678 irreducible k-points. The sums over the Fermi surface are at 300 K, without spin–orbit coupling. The plasma frequency is Drude's, unscreened. All electrons are taken to have one mean free path λ, which isn't calculated. Correlations that make electrons heavier are left out."], "values": {"plasma_frequency_eV": 6.2, "rms_fermi_velocity_1e5_m_per_s": 8.02, "resistivity_times_mean_free_path_1e-16_ohm_m2": 10.8, "lowest_plasma_frequency_eV": 5.84, "highest_plasma_frequency_eV": 6.53, "resistivity_times_mean_free_path_along_best_axis_1e-16_ohm_m2": 10.5, "resistivity_times_mean_free_path_along_worst_axis_1e-16_ohm_m2": 11.4}, "structure": {"cell": {"a": 4.061, "b": 12.159, "c": 7.155}, "sites": [["Pt", "4k", 0, 0, 0.2262], ["Pt", "8n", 0, 0.3346, 0.237], ["Cu", "2b", 0.5, 0, 0], ["Cu", "2c", 0.5, 0, 0.5], ["Cu", "4i", 0, 0.17, 0], ["In", "4j", 0, 0.1556, 0.5]], "relaxed_in": "r²SCAN", "starting_structure": "a calculated one from the Alexandria database"}, "ground_state": {"method": "r²SCAN", "program": "dft", "energy_above_hull_meV_per_atom": 17, "magnetic_order": "none"}, "notes_on_the_results": {"notes": ["The plasma frequency is 6.53 eV along c, 6.23 along a and 5.84 along b, with a root mean square of 6.20. On their own k-mesh, these sums have 0.34 states per eV and atom at the Fermi level.", "The resistivity times λ is 10.5 × 10⁻¹⁶ Ω m² along a, 10.7 along c and 11.4 along b, with a harmonic mean of 10.8."]}, "run_times": {"this_property": ["r²SCAN single point with band energies, 14 runs (12 atoms, 240 k-points): from 14 s (bands at 88 k-points) to 33 s (bands at 736 k-points) on 16 vCPUs (AMD EPYC), summing to 5.9 min.", "BoltzTraP2, band interpolation and Boltzmann transport, 4 runs (12 atoms, 6 bands): from 10 s (88 irreducible k-points) to 20 s (1,367 irreducible k-points) on 4 vCPUs (AMD EPYC), summing to 52 s.", "BoltzTraP2, band interpolation and Boltzmann transport (12 atoms, 6 bands, 3,678 irreducible k-points): 45 s on 32 vCPUs (AMD EPYC).", "Together these used 2.0 vCPU-hours."]}}